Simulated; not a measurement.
{"formula": "Ca(HF2)2", "space_group": "Fddd", "property": "effective masses", "method": {"name": "r²SCAN without spin–orbit coupling or phonons, as the bare bands' conductivity masses, averaged over each edge's carriers at 300 K", "program": "The DFT code and BoltzTraP2 26.3.1", "known_error": "We have no test on bands as narrow as its holes', whose masses depend strongly on the functional, and whose real carriers often hop as small polarons, while in our tests the electrons' masses of 12 semiconductors were 8% off HSE06's."}, "notes": ["A carrier's mass is the harmonic mean over directions.", "The distance to the next band is the least at one k-point, among the states within 0.1 eV of the edge.", "The remaining notes are on the crystal's structure and ground state.", "The gap of a halide in r²SCAN is typically 25 to 35% too narrow, by our tests."], "values": {"electron_mass_mₑ": 0.59, "electron_masses_by_direction_mₑ": {"along a": 0.58, "along b": 0.58, "along c": 0.6}, "electron_density_of_states_mass_mₑ": 0.58, "effective_density_of_conduction_states_at_300_K_per_cm3": 1.1e+19, "conduction_bottom_at": "Γ", "distance_to_the_next_conduction_band_eV": 1.43, "hole_mass_mₑ": 6.5, "hole_masses_by_direction_mₑ": {"along b": 4.2, "along a": 7.0, "along c": 12}, "hole_density_of_states_mass_mₑ": 6.0, "effective_density_of_valence_states_at_300_K_per_cm3": 3.7e+20, "valence_top_at": "Γ", "distance_to_the_next_valence_band_eV": 0.05}, "structure": {"origin_choice": 2, "cell": {"a": 5.543, "b": 10.102, "c": 10.517}, "sites": [["Ca", "8a", 0.125, 0.125, 0.125], ["H", "16g", 0.125, 0.125, 0.5053], ["F", "32h", 0.0359, 0.3054, 0.9932]], "relaxed_in": "r²SCAN", "starting_structure": "a calculated one from the Materials Project"}, "ground_state": {"method": "r²SCAN", "program": "dft", "energy_above_hull_meV_per_atom": 0, "magnetic_order": "none"}, "run_times": {"this_property": ["r²SCAN single point with band energies (14 atoms, 4×4×4 k-mesh, bands at 69 k-points): 9 s on 4 vCPUs (AMD EPYC).", "r²SCAN single point with band energies, 4 runs (14 atoms, 4×4×4 k-mesh): from 5 s (bands at 110 k-points) to 11 s (bands at 320 k-points) on 16 vCPUs, summing to 28 s.", "BoltzTraP2, band interpolation and Boltzmann transport (14 atoms, 8 bands, 432 irreducible k-points): 7 s on 4 vCPUs (Intel Xeon).", "Together these used 8.5 vCPU-minutes."]}}